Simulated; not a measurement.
{"formula": "Ca2CoCu3Ge4", "space_group": "P-4m2", "property": "electric field gradients and quadrupole couplings", "method": {"name": "r²SCAN", "program": "dft", "known_error": "In our tests on 74 crystals, none a known magnet or with a U, 83 quadrupole couplings lay typically 10% from the measured ones, but small ones can be far off, and in four salts with nearly degenerate d orbitals Fe's Mössbauer splittings were mostly 1.6 to 3 times too large."}, "notes": ["The gradients are for atoms at rest. Vzz is the tensor's principal value of largest size. A coupling is the size of eQVzz/h, for the isotope's tabulated quadrupole moment Q (Stone, IAEA, INDC(NDS)-0833, 2021). A site's number counts its element's sites in the structure's order.", "The gradients are those of the magnetic state, whose order, uneven filling of the orbitals or slight distortion can give a site a gradient or an asymmetry that the structure's symmetry forbids. Where it makes a site's atoms differ, the largest is given. An NQR line leaves out the hyperfine field of that order, which would split it.", "The remaining notes are on the crystal's structure and ground state.", "r²SCAN puts the magnetic metals Cr, Fe and Co too low in energy beside many of their compounds, so one that has been made can seem unstable, most of all where that element is among its competing phases.", "r²SCAN can give a metal moments that are too large, or that the real one lacks, and can choose the wrong order."], "caution": "Some of these results are doubtful; see the notes after them.", "structure": {"cell": {"a": 4.096, "c": 10.194}, "sites": [["Ca", "2g", 0, 0.5, 0.2448], ["Co", "1a", 0, 0, 0], ["Cu", "1b", 0.5, 0.5, 0], ["Cu", "2g", 0, 0.5, 0.6361], ["Ge", "1c", 0.5, 0.5, 0.5], ["Ge", "1d", 0, 0, 0.5], ["Ge", "2g", 0, 0.5, 0.8728]], "relaxed_in": "r²SCAN", "starting_structure": "a calculated one from the Alexandria database"}, "values": {"sites": {"Ca": {"Vzz_1e21_V_per_m2": 0.81, "asymmetry": 0.54, "isotope": "43Ca", "quadrupole_coupling_size_MHz": 0.797, "highest_NQR_line_MHz": 0.165}, "Co": {"Vzz_1e21_V_per_m2": -1.63, "asymmetry": 0.0, "isotope": "59Co", "quadrupole_coupling_size_MHz": 16.5, "highest_NQR_line_MHz": 3.55}, "Cu1": {"Vzz_1e21_V_per_m2": 0.46, "asymmetry": 0.0, "Vzz_axis": "along c", "isotope": "63Cu", "quadrupole_coupling_size_MHz": 2.44, "highest_NQR_line_MHz": 1.22}, "Cu2": {"Vzz_1e21_V_per_m2": -1.22, "asymmetry": 0.06, "Vzz_axis": "along c (towards a neighbouring Ge)", "isotope": "63Cu", "quadrupole_coupling_size_MHz": 6.49, "highest_NQR_line_MHz": 3.25}, "Ge1": {"Vzz_1e21_V_per_m2": -10.6, "asymmetry": 0.0, "isotope": "73Ge", "quadrupole_coupling_size_MHz": 50.4, "highest_NQR_line_MHz": 8.4}, "Ge2": {"Vzz_1e21_V_per_m2": -10.8, "asymmetry": 0.0, "isotope": "73Ge", "quadrupole_coupling_size_MHz": 51.1, "highest_NQR_line_MHz": 8.52}, "Ge3": {"Vzz_1e21_V_per_m2": -1.22, "asymmetry": 0.12, "isotope": "73Ge", "quadrupole_coupling_size_MHz": 5.78, "highest_NQR_line_MHz": 0.962}}}, "ground_state": {"method": "r²SCAN", "program": "dft", "energy_above_hull_meV_per_atom": 50, "magnetic_order": "antiferromagnetic"}, "notes_on_the_results": {"notes": ["At Cu1, a coarser mesh of k-points changes the gradient by 13%.", "At Cu2, a coarser mesh of k-points changes the gradient by 7%.", "By Löwdin's projections, Cu1's d orbitals hold 9.68 electrons, and dxy + dx²−y² − (dxz + dyz)/2 − dz² is −0.02, with z along the axis of Vzz; Cu2's d orbitals hold 9.69 electrons, and dxy + dx²−y² − (dxz + dyz)/2 − dz² is −0.01, with z along the axis of Vzz. These counts move charge from anions to cations, so they compare only between sites with like neighbours, and to about 0.03 electron. A positive imbalance makes Vzz more positive, but uneven p orbitals, which aren't counted, often outweigh it.", "At Ca, Co, Ge1, Ge2 and Ge3, a coarser mesh of k-points may change the gradient by up to a quarter, or by 0.04 × 10²¹ V/m² where it is small."]}, "run_times": {"this_property": ["r²SCAN single point with electric field gradients, 2 runs (20 atoms, spin-polarised): 2.0 min (288 k-points) and 4.3 min (576 k-points) on 16 vCPUs.", "r²SCAN single point (20 atoms, 288 k-points, spin-polarised): 1.9 min on 16 vCPUs (AMD EPYC).", "Together these used 2.2 vCPU-hours."]}}